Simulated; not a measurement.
{"formula": "TlSnSbO6", "space_group": "P4_2nm", "property": "relaxed structure and formation energy", "method": {"name": "r²SCAN", "program": "our DFT code", "known_error": "On oxides and halides in our tests, it missed measured formation enthalpies by 0.07 eV per atom and volumes by 1% on average. Its competing phases and elements may have used any of our builds. Put on one zero, their energies agreed within 0.13 meV per atom in nine of ten, but about one magnetic run in fifty ended in another state."}, "notes": ["A learned potential took the relaxation's first steps, and DFT finished it. No distortion of lower symmetry was looked for, except any that an order of spins or orbitals brings, so the crystal may be unstable against one.", "The values with spin–orbit coupling rest on a further run, with no atom moved. All the others leave it out. In our tests on six compounds, our DFT code and VASP differed by 0.01 eV per atom on average in the coupling's effect on the formation energy.", "The hull is built from a list of measured and predicted phases of these elements, in the same method. Most of those were relaxed by a learned potential and then loosely by DFT, which in a few left the potential's cell as it was.", "Without spin–orbit coupling, which lowers free atoms of Tl, Pb, Bi and Po, the cohesive energy is too high.", "A label such as O1 counts that element's sites, in the structure's order.", "Our list of phases has no other structure of this formula, so none was compared.", "The gap of an oxide of Zn, Cd, In or tetravalent Sn in r²SCAN is often half the real one."], "values": {"formation_energy_eV_per_atom": -1.428, "energy_above_hull_meV_per_atom": 25, "cohesive_energy_eV_per_atom": 4.2, "band_gap_eV": 0.7, "gap_is_direct": true, "least_direct_gap_eV": 0.7, "density_g_per_cm3": 7.88, "volume_Å3_per_atom": 12.66, "magnetic_order": "none", "formation_energy_with_spin_orbit_eV_per_atom": -1.409, "band_gap_with_spin_orbit_eV": 0.72, "least_direct_gap_with_spin_orbit_eV": 0.72, "dimensions_of_bonding": 3, "is_polar": true, "nearest_neighbours_Å": {"Sb–O": 1.99, "Sn–O": 2.07, "Tl–O": 2.19}, "neighbours": {"Tl": "6 O (2 at 2.19, 2 at 2.24 and 2 at 2.25 Å) [TlO₆ octahedron, angles 74 to 103°]", "Sn": "6 O (4 at 2.07 and 2 at 2.08 Å) [SnO₆ octahedron, angles 72 to 100°]", "Sb": "6 O (2 at 1.99 and 4 at 2.00 Å) [SbO₆ octahedron, angles 75 to 99°]", "O1": "1 Sb at 2.00 Å, 1 Sn at 2.08 Å and 1 Tl at 2.19 Å", "O2": "1 Sb at 1.99 Å, 1 Sn at 2.07 Å and 1 Tl at 2.25 Å", "O3": "1 Sb at 2.00 Å, 1 Sn at 2.07 Å and 1 Tl at 2.24 Å"}, "shortest_distances_of_other_pairs_Å": {"Tl–Sn": 3.23, "Tl–Sb": 3.24, "Sn–Sb": 3.27}, "lowest_mixture_of_other_formulas": [{"formula": "TlSbO4", "space_group": "P2_1/c", "share_of_atoms": 0.667, "formation_energy_eV_per_atom": -1.246, "structure_is_by_analogy": true}, {"formula": "SnO2", "space_group": "P4_2/mnm", "share_of_atoms": 0.333, "formation_energy_eV_per_atom": -1.869, "structure_is_from": "the Materials Project"}], "energy_above_that_mixture_meV_per_atom": 25}, "structure": {"cell": {"a": 4.836, "c": 9.74}, "sites": [["Tl", "2a", 0, 0, 0], ["Sn", "2a", 0, 0, 0.3316], ["Sb", "2a", 0, 0, 0.667], ["O", "4c", 0.1792, 0.1792, 0.5044], ["O", "4c", 0.1986, 0.1986, 0.8164], ["O", "4c", 0.2084, 0.2084, 0.1776]], "relaxed_in": "r²SCAN", "before_relaxation": {"source": "a calculated one from the Alexandria database", "space_group": "P4_2nm", "cell": {"a": 4.911, "c": 9.867}, "sites": [["Tl", "2a", 0, 0, 0], ["Sn", "2a", 0, 0, 0.3316], ["Sb", "2a", 0, 0, 0.6669], ["O", "4c", 0.1789, 0.1789, 0.5044], ["O", "4c", 0.1977, 0.1977, 0.8168], ["O", "4c", 0.2079, 0.2079, 0.1772]]}}, "notes_on_the_results": {"notes": ["Through its 6 O, Tl shares edges with 1 Sn and 1 Sb, and corners with 4 Sn and 4 Sb. Through its 6 O, Sn shares edges with 1 Tl and 1 Sb, and corners with 4 Tl and 4 Sb. Through its 6 O, Sb shares edges with 1 Tl and 1 Sn, and corners with 4 Tl and 4 Sn.", "The formation energy is relative to hcp Tl, grey Sn, rhombohedral Sb and O₂ molecules.", "No moments survive from a start with parallel spins.", "The band gap is direct, at Γ."]}, "run_times": {"relaxation_and_ground_state": ["The learned potential PET-MAD, first guess at the structure, which DFT may not use (18 atoms): 16 s on 4 vCPUs (AMD EPYC).", "Our DFT code, r²SCAN single point, 3 runs (18 atoms): from 11 s (75 k-points) to 31 s (192 k-points) on 4 vCPUs (Intel Xeon), summing to 67 s.", "Our DFT code, r²SCAN relaxation (18 atoms, 72 k-points, 5 steps): 27 s on 4 vCPUs (Intel Xeon).", "Our DFT code, r²SCAN single point with band energies (18 atoms, 100 k-points, bands at 78 k-points): 17 s on 16 vCPUs (Intel Xeon).", "Our DFT code, r²SCAN single point with band energies (18 atoms, 100 k-points, bands at 8 k-points): 21 s on 4 vCPUs (Intel Xeon).", "Our DFT code, r²SCAN+SOC single point with band energies (18 atoms, 75 k-points, bands at 9 k-points): 31 s on 16 vCPUs (Intel Xeon).", "Together these used 22 vCPU-minutes."]}}